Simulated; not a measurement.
{"formula": "Cu2Ag2Au3", "space_group": "Cmmm", "property": "plasma frequency and Fermi velocity", "method": {"name": "r²SCAN", "program": "The DFT code and BoltzTraP2 26.3.1", "known_error": "In our tests on 28 metals, its plasma frequencies missed the measured ones by 13% in the median and were mostly too high, most of all in the magnets Fe and FeSn, at 1.7 and 2.6 times the measured."}, "notes": ["BoltzTraP2 interpolated the bands from 5911 irreducible k-points. The sums over the Fermi surface are at 300 K, without spin–orbit coupling. The plasma frequency is Drude's, unscreened. All electrons are taken to have one mean free path λ, which isn't calculated. Correlations that make electrons heavier are left out."], "structure": {"cell": {"a": 2.863, "b": 27.69, "c": 2.827}, "sites": [["Cu", "4i", 0, 0.0648, 0], ["Ag", "4i", 0, 0.2065, 0], ["Au", "2c", 0.5, 0, 0.5], ["Au", "4j", 0, 0.3708, 0.5]], "relaxed_in": "r²SCAN", "starting_structure": "a calculated one from the Alexandria database"}, "values": {"plasma_frequency_eV": 7.81, "rms_fermi_velocity_1e5_m_per_s": 11.8, "resistivity_times_mean_free_path_1e-16_ohm_m2": 9.77, "lowest_plasma_frequency_eV": 7.2, "highest_plasma_frequency_eV": 8.16, "resistivity_times_mean_free_path_along_best_axis_1e-16_ohm_m2": 8.75, "resistivity_times_mean_free_path_along_worst_axis_1e-16_ohm_m2": 12.3}, "ground_state": {"method": "r²SCAN", "program": "dft", "energy_above_hull_meV_per_atom": 40, "magnetic_order": "none"}, "notes_on_the_results": {"notes": ["The plasma frequency is 8.16 eV along a, 8.04 along c and 7.20 along b, with a root mean square of 7.81. On their own k-mesh, these sums have 0.27 states per eV and atom at the Fermi level.", "The resistivity times λ is 8.75 × 10⁻¹⁶ Ω m² along a, 8.97 along c and 12.3 along b, with a harmonic mean of 9.77."]}, "run_times": {"this_property": ["r²SCAN single point with band energies (7 atoms, 400 k-points, bands at 143 k-points): 22 s on 4 vCPUs (AMD EPYC).", "r²SCAN single point with band energies, 15 runs (7 atoms, 400 k-points): from 13 s (bands at 356 k-points) to 23 s (bands at 985 k-points) on 16 vCPUs (AMD EPYC), summing to 4.3 min.", "BoltzTraP2, band interpolation and Boltzmann transport, 4 runs (7 atoms, 7 bands): from 11 s (872 irreducible k-points) to 32 s (2,208 irreducible k-points) on 4 vCPUs (AMD EPYC), summing to 68 s.", "BoltzTraP2, band interpolation and Boltzmann transport (7 atoms, 7 bands, 5,911 irreducible k-points): 2.3 min on 32 vCPUs (AMD EPYC).", "Together these used 2.5 vCPU-hours."]}}